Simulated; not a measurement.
{"formula": "Ta4ZnC2As", "space_group": "P-6m2", "property": "plasma frequency and Fermi velocity", "method": {"name": "r²SCAN", "program": "The DFT code and BoltzTraP2 26.3.1", "known_error": "In our tests on 28 metals, its plasma frequencies missed the measured ones by 13% in the median and were mostly too high, most of all in the magnets Fe and FeSn, at 1.7 and 2.6 times the measured."}, "notes": ["BoltzTraP2 interpolated the bands from 400 irreducible k-points. The sums over the Fermi surface are at 300 K, without spin–orbit coupling. The plasma frequency is Drude's, unscreened. All electrons are taken to have one mean free path λ, which isn't calculated. Correlations that make electrons heavier are left out."], "values": {"plasma_frequency_eV": 3.63, "rms_fermi_velocity_1e5_m_per_s": 4.54, "resistivity_times_mean_free_path_1e-16_ohm_m2": 18.2, "lowest_plasma_frequency_eV": 3.55, "highest_plasma_frequency_eV": 3.67, "resistivity_times_mean_free_path_along_best_axis_1e-16_ohm_m2": 18.0, "resistivity_times_mean_free_path_along_worst_axis_1e-16_ohm_m2": 18.6}, "structure": {"cell": {"a": 3.227, "c": 12.61}, "sites": [["Ta", "2g", 0, 0, 0.3532], ["Ta", "2h", "1/3", "2/3", 0.1686], ["Zn", "1a", 0, 0, 0], ["C", "2i", "2/3", "1/3", 0.2578], ["As", "1d", "1/3", "2/3", 0.5]], "relaxed_in": "r²SCAN", "starting_structure": "a calculated one from the Open Quantum Materials Database"}, "ground_state": {"method": "r²SCAN", "program": "dft", "energy_above_hull_meV_per_atom": 74, "magnetic_order": "none"}, "notes_on_the_results": {"notes": ["The plasma frequency is 3.67 eV in the ab plane and 3.55 along c, with a root mean square of 3.63. On their own k-mesh, these sums have 0.35 states per eV and atom at the Fermi level.", "The resistivity times λ is 18.0 × 10⁻¹⁶ Ω m² in the ab plane and 18.6 along c, with a harmonic mean of 18.2."]}, "run_times": {"this_property": ["r²SCAN single point with band energies, 2 runs (8 atoms, 576 k-points): 20 s (bands at 72 k-points) and 23 s (bands at 176 k-points) on 4 vCPUs (AMD EPYC).", "r²SCAN single point with band energies, 3 runs (8 atoms, 576 k-points): from 12 s (bands at 400 k-points) to 16 s (bands at 320 k-points) on 16 vCPUs (AMD EPYC), summing to 43 s.", "BoltzTraP2, band interpolation and Boltzmann transport, 3 runs (8 atoms, 4 bands): from 4 s (72 irreducible k-points) to 8 s (400 irreducible k-points) on 4 vCPUs (AMD EPYC), summing to 17 s.", "Together these used 15 vCPU-minutes."]}}